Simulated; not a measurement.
{"formula": "ZnS", "space_group": "P6_3mc", "property": "point defect", "of": {"defect": "S on Zn's site"}, "method": {"name": "DD-RSH-CAM supercell at one k-point, with the atoms relaxed from where r²SCAN left them after a search in PBEsol, and corrected for its size, with r²SCAN's changes of energy in a larger supercell of 96 atoms", "program": "VASP 6.6.1, with our DFT code for the band gap and the permittivities, and pydefect 0.10.1 for the correction", "known_error": "This sort of defect wasn't checked systematically, but donors' levels deeper than 0.1 eV were 0.4 eV from measured ones on average, and anion vacancies' 0.2 eV; those tests had no larger supercell and no relaxation in the hybrid."}, "notes": ["Charges from +4 to −2 were calculated, in a supercell of 48 atoms whose images lie 9.8 Å apart. There, at one mean-value k-point, away from Γ, VASP relaxed 30 defect structures with PBEsol, and then, with r²SCAN, the best at each charge that the defect held. A relaxation stops, often at its first step in the second functional, once it is predicted to gain under 4 meV more in the first or 8 meV in the second, and that gain is counted. One that runs out of steps may have up to 50 meV left. The size correction (after Kumagai and Oba) uses a static permittivity of 8.2 to 8.8 by axis.", "Only the nearest neighbours are listed, so longer bonds may be left out.", "The remaining notes are on the crystal's structure and ground state.", "The gap in r²SCAN is typically 20 to 30% too narrow, by our tests."], "caution": "Some of these results are doubtful; see the notes after them.", "structure": {"cell": {"a": 3.806, "c": 6.245}, "sites": [["Zn", "2b", "1/3", "2/3", 0], ["S", "2b", "1/3", "2/3", 0.3743]], "relaxed_in": "r²SCAN", "starting_structure": "a measured one from the Crystallography Open Database"}, "values": {"host_band_gap_eV": 4.15, "stable_charges": [3, 2, 1, 0, -1, -2], "transition_levels": [{"charges": "+3/+2", "above_valence_band_eV": 0.0, "below_conduction_band_eV": 4.15}, {"charges": "+2/+1", "above_valence_band_eV": 0.63, "below_conduction_band_eV": 3.53}, {"charges": "+1/0", "above_valence_band_eV": 0.92, "below_conduction_band_eV": 3.23}, {"charges": "0/-1", "above_valence_band_eV": 2.46, "below_conduction_band_eV": 1.7}, {"charges": "-1/-2", "above_valence_band_eV": 2.92, "below_conduction_band_eV": 1.23}], "capture_of_a_carrier": {"charge_before": -1, "captures": "hole", "zero_phonon_line_eV": 2.46, "relaxation_energy_eV": 1.01, "mean_phonon_energy_meV": 24, "huang_rhys_factor": 41.4, "classical_barrier_to_nonradiative_capture_eV": 0.51, "emission_peak_if_radiative_eV": 1.44, "emission_width_at_300_K_eV": 0.56}}, "ground_state": {"method": "r²SCAN", "program": "our DFT code", "energy_above_hull_meV_per_atom": 0, "magnetic_order": "none"}, "notes_on_the_results": {"notes": ["VASP then relaxed the perfect cell and six of the defect's structures in DD-RSH-CAM, on the same lattice. The perfect cell's atoms hardly moved. The valence-band top is the perfect cell's highest level, moved by r²SCAN's step from its k-point to the true top, and the gap of 4.2 eV is DD-RSH-CAM's by our DFT code. DD-RSH-CAM's share of exact exchange falls from 100% at short range to 19% at long range, which is the inverse of the crystal's electronic permittivity, and is half way between at 0.4 Å.", "With r²SCAN, VASP also relaxed the states that are stable or nearly so in a larger supercell, of 96 atoms whose images lie 12.5 Å apart, and corrected them likewise. That changed their energies by +0.06 eV at +2, +0.01 eV at +1, −0.01 eV at 0, +0.02 eV at −1 and +0.04 eV at −2. DD-RSH-CAM wasn't run in that cell, and its energies at those charges are given the same changes.", "As the Fermi level rises through the gap, the defect's charge goes from +3 to +2, then +1, then 0, then −1, then −2. (+3/+2) lies 0.00 eV above the valence-band top and 4.15 eV below the conduction-band bottom. (+2/+1) lies 0.63 eV above the valence-band top and 3.53 eV below the conduction-band bottom. (+1/0) lies 0.92 eV above the valence-band top and 3.23 eV below the conduction-band bottom. (0/−1) lies 2.46 eV above the valence-band top and 1.70 eV below the conduction-band bottom. (−1/−2) lies 2.92 eV above the valence-band top and 1.23 eV below the conduction-band bottom.", "Counting from the valence-band top, the study from r²SCAN's energies, in HSE06's gap of 3.4 eV, has (+2/+1) at 0.21 eV; (+1/0) at 0.65 eV; (0/−1) at 1.95 eV; (−1/−2) at 2.16 eV. That puts (+2/+1) 3.22 eV, (+1/0) 2.79 eV, (0/−1) 1.49 eV and (−1/−2) 1.27 eV below HSE06's conduction-band bottom.", "At a charge of +3, with one unpaired electron and 65% of the atoms' spin on one S, it has 3 S at 2.03 to 2.05 Å, where Zn had 4 S at 2.33 Å (of which 1 S is now 2.74 Å away). At a charge of +2, it has 3 S at 2.08 Å, where Zn had 4 S at 2.33 Å (of which 1 S is now 2.81 Å away). At a charge of +1, with one unpaired electron and 84% of the atoms' spin on two S, it has 3 S at 2.25 to 2.30 Å, where Zn had 4 S at 2.33 Å (of which 1 S is now 2.80 Å away), and lies 0.5 Å off the site. At a charge of 0, it has 3 S at 2.25 to 2.31 Å, where Zn had 4 S at 2.33 Å (of which 1 S is now 3.17 Å away), and lies 0.8 Å off the site. At a charge of −1, with one unpaired electron and 59% of the atoms' spin on one S, it has 1 S at 2.04 Å, where Zn had 4 S at 2.33 Å (of which 3 S are now 2.62 to 3.25 Å away), and lies 1.0 Å off the site.", "The defect's own relaxation in DD-RSH-CAM gained 0.37 eV at +3, 0.40 eV at +2, 0.14 eV at +1, 0.14 eV at 0, 0.15 eV at −1 and 0.23 eV at −2.", "At a charge of −1 the defect can capture a hole from the valence-band top, which frees 2.46 eV. The atoms then move, by 4.5 amu^½ Å in mass-weighted distance, and give 1.01 eV to phonons, so the emission peaks at 1.44 eV. Of that relaxation, 0.13 eV is the correction for the cell's size, mostly for the ions' polarisation beyond it. The motion and its forces are only those within the cell. By the forces that set off that motion, the phonons' mean energy is 24 meV, and so the Huang–Rhys factor is 41. That makes the band 0.37 eV wide at half its height in the cold, and 0.56 eV at 300 K. The two states' parabolas cross 0.51 eV up, which is the classical barrier to capture without light. Any error in DD-RSH-CAM's gap passes into these energies. Stiff modes rule the phonons' mean energy, so the Huang–Rhys factor is a lower bound. This hybrid's light wasn't checked against measurement.", "That near the valence-band top, and at so high a charge, (+3/+2) may not lie in the gap at all, given the error of the correction for the cell's size.", "Another form of this crystal is 3 meV per atom lower, so this one may be unstable to a distortion that this supercell can't hold."]}, "run_times": {"this_property": ["Our DFT code, r²SCAN DFPT permittivity and Born charges with their ground state (4 atoms, 245 k-points, further k-points of its own for the field's response): 11 s on 4 vCPUs (Intel Xeon 6975P-C).", "Our DFT code, RPA@r²SCAN dielectric matrix at one q-point with its ground state (4 atoms, 2×2×2 k-mesh, 703 empty bands, 150 eV screening cutoff): 4 s on 4 vCPUs (AMD EPYC).", "Our DFT code, DD-RSH-CAM single point (4 atoms, 144 k-points): 20 s on 16 vCPUs (AMD EPYC).", "Our DFT code, r²SCAN single point (4 atoms, 144 k-points): 4 s on 4 vCPUs (Intel Xeon 6975P-C).", "Our DFT code, HSE06 single point (4 atoms, 144 k-points): 5 s on 16 vCPUs (AMD EPYC).", "Our DFT code, r²SCAN single point with band energies (4 atoms, 320 k-points, bands at 4 k-points): 2 s on 4 vCPUs (AMD EPYC 9R45).", "Our DFT code, r²SCAN DFPT Γ-point phonons, permittivity and Born charges with their ground state (4 atoms, 245 k-points, further k-points of its own for the field's response): 39 s on 4 vCPUs (Intel Xeon Platinum 8488C).", "pydefect, finite-size charge corrections, 38 runs: 2 to 3 s each on 4 vCPUs (AMD EPYC), summing to 83 s.", "Its runs, timed or not, include those on the perfect crystal, and the semilocal search for the defect's structures."]}}